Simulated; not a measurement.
{"formula": "CsPaWO6", "space_group": "Imma", "property": "refractive index and optical absorption", "method": {"name": "r²SCAN by independent particles, moved to HSE06's gap, without excitons, local fields, phonons or spin–orbit coupling", "program": "dft", "known_error": "In our tests on 54 crystals with direct gaps over 1.2 eV, it missed the refractive index measured below the gap by 3% on average, while Abbe numbers were about a quarter too high, and absorption near the edge was often only half the measured."}, "notes": ["If p, d or f levels of Pa and W form a band edge, spin–orbit coupling mixes them, which can brighten a weak or forbidden transition, though not one that parity forbids, and can shrink the spread between polarisations. r²SCAN misplaces the f levels of Pa, so the transitions from or to them are unreliable.", "The onsets share the error of HSE06's gap. In our three tests on gaps that end in an empty f level, HSE06 without spin–orbit coupling lay 0 to 1.1 eV above the measured optical gap.", "Coordinates of k are in the reciprocal axes of the conventional cell.", "The remaining notes are on the crystal's structure and ground state.", "Few compounds of Pa have been made, so a missing competing phase is likelier than usual.", "Where empty 5f levels set the gap, that in r²SCAN can be far narrower than a hybrid functional's, and we haven't tested it against measurement.", "With spin–orbit coupling a gap in r²SCAN is usually too narrow, so it needn't be nearer the real one than the gap without."], "caution": "Some of these results are doubtful; see the notes after them.", "values": {"refractive_index_at_long_wavelengths": 2.05, "electronic_permittivity": 4.2, "refractive_index_at_589_nm": 2.12, "refractive_index_at_589_nm_by_polarisation": {"along a": 2.12, "along b": 2.13, "along c": 2.12}, "birefringence_at_long_wavelengths": 0.019, "birefringence_at_589_nm": 0.015, "abbe_number": 19, "onset_of_direct_absorption_at_1_per_μm_eV": 4.05, "onset_above_band_gap_eV": 0.66, "onset_of_direct_absorption_at_10_per_μm_eV": 4.3, "direct_absorption_at_589_nm_per_μm": 0, "efficiency_of_an_ideal_solar_cell_0.5_μm_thick_by_direct_absorption_percent": 0.3}, "structure": {"cell": {"a": 7.453, "b": 7.91, "c": 10.874}, "sites": [["Cs", "4e", 0, 0.25, 0.6135], ["Pa", "4a", 0, 0, 0], ["W", "4c", 0.25, 0.25, 0.25], ["O", "4e", 0, 0.25, 0.2925], ["O", "4e", 0, 0.25, 0.9236], ["O", "16j", 0.2075, 0.0789, 0.1299]], "relaxed_in": "r²SCAN", "starting_structure": "a calculated one from the Alexandria database"}, "ground_state": {"method": "r²SCAN", "program": "dft", "energy_above_hull_meV_per_atom": 27, "magnetic_order": "none"}, "notes_on_the_results": {"notes": ["Every transition is moved up by 1.00 eV, which makes the least direct gap 3.41 eV, as in HSE06. The band gap in HSE06 is 3.39 eV, and without phonons nothing is absorbed between the two.", "The transition across r²SCAN's least direct gap, at the zone-boundary point k = (0, 0, 1), is forbidden or nearly so: its Kane energy 2|p|²/m is under 0.01 eV. The first transition at that point whose mean Kane energy is 1 eV or more lies 0.87 eV higher.", "Direct absorption that is under 1 per μm, but can still matter in a thick piece, begins at the least direct gap of 3.41 eV.", "Some polarisation reaches 1 per μm at 3.95 eV, and at 4.12 eV all of them do, a spread of 0.16 eV. By axis, it is first reached at 4.04 eV along a, 4.12 eV along b and 3.95 eV along c.", "Up to 10 eV, the mean ε₂, smoothed by 0.1 eV, has a peak of 7.8 at 5.2 eV.", "Spin–orbit coupling, which is left out, narrows the least direct gap by 0.25 eV, and may move the onsets by as much."]}, "run_times": {"this_property": ["HSE06 single point with band energies (18 atoms, 3×3×3 k-mesh, bands at 7 k-points): 2.1 min on 16 vCPUs (Intel Xeon).", "r²SCAN single point with independent-particle optics (18 atoms, 72 k-points, 36-point k-mesh for the optics, 170 bands, k·p interpolation between the k-points): 67 s on 4 vCPUs (AMD EPYC).", "r²SCAN single point with independent-particle optics (18 atoms, 72 k-points, 1 k-point for the optics, 62 empty bands): 20 s on 4 vCPUs (AMD EPYC).", "Together these used 40 vCPU-minutes."]}}